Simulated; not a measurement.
{"material": "AlN with Sr on 16.7% of the cation sites and Ti on 16.7% of the cation sites, stress-free", "series": ["AlN with 8 X on cation sites and 8 Ti on cation sites, in a cell of 48 formula units, stress-free: the element X changes", "AlN with n Sr on cation sites and n Ti on cation sites, in a cell of 48 formula units, stress-free: the number n changes", "AlN with 8 Sr on cation sites and 8 X on cation sites, in a cell of 48 formula units, stress-free: the element X changes"], "method": "Plane-wave PAW DFT in our DFT code, with static nuclei, in a neutral periodic cell of 48 formula units, Al32Sr8Ti8N48. Structures were searched with the learned potential PET-MAD, which also proposed the steps, and relaxed on r²SCAN+rVV10's forces at the k-point (¼, ¼, ¼). Values in r²SCAN, PBEsol and LDA are each relaxed again in that functional, on its own lattice, and HSE06's are single points on the r²SCAN+rVV10 structures. Energies, gaps and charges are taken on four k-points that include Γ, after a search for lower electronic states, which also tries spin in the main method, and in the others if the gap is narrow. A gap is between the last filled and the first empty level there, a defect's included. The smooth cutoff is centred at 570 eV, or 510 eV in HSE06. The cell's size and c/a are free, and it keeps its hexagonal or cubic shape. The cations are in one fixed quasi-random arrangement. Coordinations are Hoppe's effective ones, with their weighted bond lengths. Rock salt and zinc blende have a quasi-random arrangement of their own. Two cells' levels are lined up by the mean electrostatic potential at their N atoms. There is no vibrational, surface or interface energy.", "known_errors": ["The checks against measurements give mean differences, for r²SCAN+rVV10 unless another method is named. Our marks were set beforehand. A value's is in brackets, and changes between compositions or stresses have to be within 50% of their size, with 80% going the right way.", "The lattice constant a, against AlScN and GaScN films: 0.8% off on 13 values (mark 1%); the changes are 31% off; 9 of 9 go the right way. This met our marks.", "The ratio c/a, against AlScN, AlBN, GaScN and ZnMgO films: 0.9% off on 20 values (mark 1.5%); the changes are 33% off; 12 of 12 go the right way. This met our marks.", "The HSE06 gap, against AlScN, AlBN, AlYN and ZnMgO films: 12% off on 13 values (mark 10%); the changes are 39% off; 7 of 8 go the right way. This missed our marks.", "The dopant's share past which rock salt is lower than wurtzite, against where it first appears in films: 33% off on 4 values (mark 25%). This missed our marks. It's 49% against 35 to 40% in AlScN, 37% against 58% in ZnMgO, and 19% against 30% in AlCrN.", "Other dopants weren't checked, nor the effects of vacancies or strain.", "VASP's r²SCAN+rVV10 differs by 1% on 7 energies (of 339 meV per formula unit on average).", "In undoped crystals, on 33 energies (of 350 meV per formula unit on average), the differences from the RPA are 3% for r²SCAN+rVV10, 5% for r²SCAN, 9% for PBEsol, 6% for LDA and 4% for HSE06.", "A doped cell's stress-free phases are searched twice, the second time harder. So a lower form may remain.", "Another quasi-random arrangement of the dopants changed 36 energies between phases by 5% on average, and 27 meV per formula unit at most."], "phases": {"wurtzite": {"search": "PET-MAD relaxed 27 starts, of which 0 kept this phase, and r²SCAN+rVV10 refined 2.", "not_found": "In r²SCAN+rVV10 it had 1 of its 24 columns turn over. It ended with a mean buckling of 0.59 Å, 1 column flat, and its atoms 0.24 Å rms sideways from their sites. That end lies at -88.9 meV per formula unit from the zinc blende phase."}, "rock salt": {"search": "PET-MAD relaxed 27 starts, of which 0 kept this phase, and r²SCAN+rVV10 refined 2.", "not_found": "In r²SCAN+rVV10 it distorted past our own limit of 0.40 Å rms. It ended 0.65 Å rms from that lattice's sites. That end lies at +225.8 meV per formula unit from the zinc blende phase."}, "zinc blende": {"search": "PET-MAD relaxed 51 starts, of which 51 kept this phase, and r²SCAN+rVV10 refined 2.", "r²SCAN+rVV10": {"a_A": 4.587, "volume_per_cation_site_A3": 24.12, "by_element": {"Al": {"coordination": 3.9, "bond_A": 1.909, "bader_charge_e": 2.47}, "Ti": {"coordination": 4.0, "bond_A": 1.942, "bader_charge_e": 2.0}, "Sr": {"coordination": 4.0, "bond_A": 2.408, "bader_charge_e": 1.42}, "N": {"coordination": 3.4, "bond_A": 1.919, "bader_charge_e": -2.22}}}, "r²SCAN": {"a_A": 4.595}, "PBEsol": {"a_A": 4.588}, "LDA": {"a_A": 4.546}, "gap_eV": {"r²SCAN+rVV10": 1.79, "r²SCAN": 1.81, "PBEsol": 1.53, "LDA": 1.38, "HSE06": 2.61}}}, "r²SCAN+rVV10_structure_of_the_wurtzite_start's_end": {"cell_A": [[9.806, 0.0, 0.0], [0.0, 11.323, 0.0], [0.0, 0.0, 10.47]], "fractional_positions": {"Al": "0.9974 0.0084 0.9962; 0.1690 0.2464 0.0096; 0.9985 0.1509 0.2442; 0.9927 0.0040 0.5012; 0.1549 0.2512 0.4955; 0.9959 0.1731 0.7452; 0.1531 0.4215 0.6647; 0.9812 0.6732 0.2617; 0.1553 0.9194 0.2553; 0.9803 0.5058 0.5019; 0.9918 0.6654 0.7370; 0.1487 0.9096 0.7496; 0.3309 0.1578 0.2562; 0.5093 0.4121 0.2547; 0.5065 0.2560 0.4885; 0.3317 0.5003 0.0401; 0.5095 0.7277 0.0044; 0.5133 0.9185 0.2684; 0.5172 0.7506 0.4976; 0.5187 0.8954 0.7456; 0.8393 0.2554 0.9867; 0.6718 0.1615 0.2608; 0.6731 0.0012 0.5029; 0.8350 0.2465 0.4981; 0.6721 0.1733 0.7333; 0.8390 0.4168 0.7409; 0.6672 0.4926 0.0052; 0.8293 0.9215 0.2681; 0.6747 0.4985 0.4994; 0.8282 0.7568 0.5100; 0.6747 0.6611 0.7402; 0.8395 0.9302 0.7395", "Sr": "0.1544 0.3983 0.2505; 0.3401 0.9826 0.9937; 0.3351 0.9997 0.5010; 0.3288 0.1575 0.7421; 0.5056 0.4173 0.7638; 0.3322 0.6917 0.7676; 0.6592 0.0165 0.9910; 0.8233 0.7620 0.9813", "Ti": "0.0021 0.4980 0.9949; 0.1533 0.7420 0.0172; 0.1495 0.7509 0.4900; 0.5055 0.2612 0.0187; 0.3390 0.6756 0.2403; 0.3352 0.5042 0.4854; 0.8294 0.4137 0.2442; 0.6722 0.6663 0.2590", "N": "0.9896 0.9918 0.1868; 0.1645 0.2001 0.1797; 0.9961 0.1657 0.4298; 0.1481 0.4267 0.4752; 0.0079 0.0118 0.6813; 0.1335 0.2622 0.6717; 0.0082 0.1752 0.9341; 0.1696 0.4170 0.0022; 0.9612 0.5230 0.1794; 0.1465 0.7493 0.2065; 0.9811 0.6625 0.4418; 0.1260 0.9041 0.4307; 0.9922 0.5058 0.6846; 0.1248 0.7615 0.6640; 0.0301 0.6464 0.9181; 0.1291 0.8887 0.9390; 0.3367 0.9867 0.2379; 0.5077 0.2441 0.2095; 0.3257 0.2095 0.4285; 0.5151 0.4221 0.4381; 0.3319 0.9415 0.7313; 0.5246 0.2369 0.6573; 0.3450 0.1998 0.9638; 0.4923 0.4248 0.0040; 0.3581 0.5134 0.2244; 0.5147 0.7533 0.1957; 0.3379 0.6803 0.4348; 0.5374 0.9015 0.4405; 0.3160 0.5027 0.6562; 0.5382 0.7473 0.6674; 0.3283 0.6656 0.0136; 0.5256 0.8615 0.9187; 0.6710 0.0019 0.2204; 0.8373 0.2477 0.1802; 0.6759 0.1677 0.4386; 0.8354 0.4125 0.4305; 0.6703 0.0041 0.6890; 0.8374 0.2536 0.6825; 0.6656 0.2172 0.9161; 0.8356 0.4190 0.9346; 0.6693 0.4970 0.1941; 0.8246 0.7583 0.2215; 0.6753 0.6611 0.4396; 0.8356 0.9192 0.4534; 0.7036 0.5104 0.6711; 0.8346 0.7559 0.6985; 0.6352 0.6292 0.9199; 0.8569 0.9523 0.9088"}}, "run_times": ["one phase's search with PET-MAD, and its r²SCAN+rVV10 relaxations in our DFT code, 6 runs (96 atoms): 177 to 654 s each on 8 vCPUs (AMD EPYC 9755, Intel Xeon).", "r²SCAN+rVV10 single points in our DFT code, with a search for lower electronic states and Bader charges (96 atoms): 461 s on 8 vCPUs (AMD EPYC 9755).", "the phases, bands and saddle relaxed again in r²SCAN, in our DFT code, with steps from PET-MAD (96 atoms): 64 s on 8 vCPUs (AMD EPYC 9755).", "r²SCAN single points in our DFT code, with a search for lower electronic states (96 atoms): 54 s on 8 vCPUs (AMD EPYC 9755).", "the phases, bands and saddle relaxed again in PBEsol, in our DFT code, with steps from PET-MAD (96 atoms): 42 s on 8 vCPUs (AMD EPYC 9755).", "PBEsol single points in our DFT code, with a search for lower electronic states (96 atoms): 14 s on 8 vCPUs (AMD EPYC 9755).", "the phases, bands and saddle relaxed again in LDA, in our DFT code, with steps from PET-MAD (96 atoms): 54 s on 8 vCPUs (AMD EPYC 9755).", "LDA single points in our DFT code, with a search for lower electronic states (96 atoms): 17 s on 8 vCPUs (AMD EPYC 9755).", "HSE06 single points in our DFT code, with a search for lower electronic states (96 atoms): 12 s on one H100."]}